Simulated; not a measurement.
{"formula": "FePt", "space_group": "P4/mmm", "property": "the elastic constants, and the bulk, shear and Young's moduli, in HSE06", "method": {"name": "small strains in HSE06, starting from the crystal as relaxed in HSE06", "program": "dft", "run_in": "HSE06", "in_general": "The crystal is relaxed in HSE06, with D3 dispersion if its ground state is in HSE06+D3 or has layers, chains or molecules, and strained slightly along each independent direction, in its magnetic order. Each cell's atoms are relaxed on a coarse k-mesh, and r²SCAN's change of stress on a fine one corrects for that, except in magnetic, correlated or nearly gapless insulators. The moduli are Hill's means at 0 K. The DFT code relaxes the crystal and each strained cell's atoms, and gives the stresses. Our own scripts combine them and fit the constants."}, "caution": "Some of these results are doubtful; see the notes after them.", "values": {"bulk_modulus_in_HSE06_in_GPa": 181, "shear_modulus_in_HSE06_in_GPa": 89, "Young's_modulus_in_HSE06_in_GPa": 229}, "structure": {"cell": {"a": 2.758, "c": 3.749}, "sites": [["Fe", "1a", 0, 0, 0], ["Pt", "1d", 0.5, 0.5, 0.5]], "relaxed_in": "HSE06", "starting_structure": "a measured one from the Crystallography Open Database"}, "notes_on_the_results": {"notes": ["The DFT code strained the relaxed crystal in HSE06. Its largest moment is 3.53 μB. Its stresses are corrected for a coarse k-mesh by runs of r²SCAN. r²SCAN has next to no gap there, so that correction is rough. HSE06 is poor for d metals. In a magnetic alloy or element, HSE06 has several states of the d orbitals, and one of lower symmetry may lie below this one. In our tests in HSE06 one did in four of eight such metals, by 0.04 to 0.21 eV per atom.", "Elastic constants in GPa (atoms relaxed under strains of about 2%, x along a and y in the plane of a and b): C₁₁ = 373, C₁₂ = 61.5, C₁₃ = 120, C₃₃ = 283, C₄₄ = 92.3, C₆₆ = 48.3.", "A polycrystal, by Hill's mean: bulk modulus 181 GPa, shear modulus 89.0 GPa, Young's modulus 229 GPa, Poisson's ratio 0.29.", "With 845 k-points on the coarse mesh in place of 432, the bulk and shear moduli are 179 and 88.0 GPa, and single strains' stiffnesses move by up to 4%.", "Held at the hybrid's lattice and not its own, and with its atoms relaxed, r²SCAN gives a bulk modulus of 188 GPa and a shear modulus of 87.5 GPa."], "on_the_method": {"caveats": ["The DFT code strained the relaxed crystal in HSE06. Its largest moment is 3.53 μB. Its stresses are corrected for a coarse k-mesh by runs of r²SCAN.", "With 845 k-points on the coarse mesh in place of 432, the bulk and shear moduli are 179 and 88.0 GPa, and single strains' stiffnesses move by up to 4%.", "r²SCAN has next to no gap there, so that correction is rough. HSE06 is poor for d metals. In a magnetic alloy or element, HSE06 has several states of the d orbitals, and one of lower symmetry may lie below this one. In our tests in HSE06 one did in four of eight such metals, by 0.04 to 0.21 eV per atom."]}}, "run_times": {"this_calculation": ["r²SCAN relaxation in a fixed cell for the elastic constants, 5 runs (4 atoms, 7,290 k-points, spin-polarised, 1 step): 16 to 76 s each on 16 vCPUs, summing to 4.1 min.", "HSE06 relaxation in a fixed cell for the elastic constants, 5 runs (4 atoms, 432 k-points, spin-polarised, 1 step): 62 s to 3.0 min each on 16 vCPUs, summing to 9.6 min.", "r²SCAN single point for the elastic constants, 9 runs (4 atoms, spin-polarised): from 13 s (432 k-points) to 27 s (845 k-points) on 4 vCPUs (AMD EPYC), summing to 3.0 min.", "r²SCAN single point for the elastic constants, 5 runs (4 atoms, 7,290 k-points, spin-polarised): 14 to 86 s each on 16 vCPUs, summing to 3.2 min.", "HSE06 single point for the elastic constants, 4 runs (4 atoms, 845 k-points, spin-polarised): 2.2 to 9.3 min each on 16 vCPUs, summing to 23 min.", "Together these used 11 vCPU-hours."]}}